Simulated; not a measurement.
{"material": "amorphous Al₀.₉Ti₀.₁O₀.₉₄N₀.₄ on GaSb", "family": "amorphous insulators on silicon, germanium and other cubic channels", "design": {"channel": "GaSb", "host": "Al", "guest": "Ti", "share": 0.1, "nitrogen": 0.3}, "what": "one periodic stack of amorphous Al₀.₉Ti₀.₁O₀.₉₄N₀.₄ and GaSb(001), with two interfaces", "formula": "Al74Ga48Ti8N36O85Sb40", "method": "A stack is periodic, with two abrupt interfaces on GaSb(001), and has no native oxide, interlayer, hydrogen or fixed charge. Both of the channel's faces end in Ga. The insulator has just enough extra anions to take the electrons of the faces' cut bonds. The insulator was melted and quenched between the faces by the learned potential PET-MAD, with every mass set to 25 u, under restraints that keep the channel whole, its back bonds free of anions, the anions apart and the film unpolarised. Then r²SCAN relaxed it for up to about eight steps at one k-point, with the channel's inner planes held, and lined up the two sides by the potentials at their atoms. The insulator's edges are medians over 6 cells of the glass alone, which PET-MAD quenched and r²SCAN relaxed. They are from PBE0 with 1/ε∞ of exact exchange, in one snapshot of PET-MAD's zero-point and 300 K vibrations. The channel's edges are HSE06's at r²SCAN's lattice, with the valence edge raised as spin–orbit coupling raises r²SCAN's. The code is our DFT code, but for the channel's lattice and spin–orbit shift and the glass's ε∞, which are VASP's.", "check_against_measurements": {"summary": "This method failed its check, against internal photoemission from one group on 12 channels and photoemission from seven groups on silicon. Between channels, a change in the insulator's conduction edge over the channel's valence edge was 0.68 eV off (root mean square), where 0.5 was allowed and predicting no change gives 0.70. A change of insulator was 0.69 eV off for electrons, against 0.64, and 0.87 for holes, against 0.92. Without silica, both were about twice as far off as predicting no change. Against internal photoemission, the conduction edges of insulators other than silica lay 0.5 eV too low on silicon, on average, and 0.5 eV too high on germanium. Barriers for holes were 0.7 eV too high on average, and Al₂O₃'s and HfO₂'s on silicon 0.9 to 2.3 eV too high. Nine of the alloy channels weren't compared, SiGe among them. The channel's gap, which the barrier for electrons subtracts, is unchecked, as are the density, the permittivity and the bonds.", "properties": {}}, "caveats": ["The potential feels no long-range field, and it sets where the ions near the interface end up, and so the interface's dipole. Melting eight pairs again in r²SCAN moved their mean barriers by up to 0.7 eV, and the standard errors leave that out.", "A stack has a gap if r²SCAN gives it over 0.3 eV at its one k-point. The others are averaged in, and the mean is unsound if they are the majority.", "By our own rule, a cell is partly crystallised if its cations' strongest Bragg peak is over half a perfect crystal's. Glassy ones have 0.15 to 0.4 of it, and some lie between.", "The hybrid's gaps of these glasses can miss those of real films by about 2 eV either way. Silica's is 9.9 eV against a measured 8.9 (Afanas'ev and Stesmans, 2000)."], "against_photoemission": "This very pair wasn't compared. In the check's Al₂O₃ on GaSb, the insulator's conduction edge over the channel's valence edge is within 0.1 eV of one group's measured value, and the barrier for holes is 1.14 eV above what follows from that group's gap of the insulator. Nitrogen moves the valence edge, and this design may miss by another amount.", "this_stack": {"electron_barrier_ev": 2.241, "hole_barrier_ev": 2.623, "r2scan_gap_at_one_k_point_ev": 0.227}, "mean_of_all_stacks": {"electron_barrier_ev": 2.139, "hole_barrier_ev": 2.726, "percent_with_a_gap": 70.0}, "partly_crystallised": false, "strongest_bragg_peak_of_the_cations": 0.126, "mean_atom_of_the_channel_faces": {"bonds_to_insulator_anions": 1.875, "bonds_to_insulator_cations": 0.125, "bonds_along_the_face": 0.125, "share_with_under_four_bonds": 0.188}, "largest_force_left_ev_angstrom": 0.124, "quench_ps": 13.8, "structure_from_learned_potential": {"lattice_angstrom": [[12.272, 0.0, 0.0], [0.0, 12.272, 0.0], [0.0, 0.0, 33.189]], "sites_fractional": [["Ga", 0.0484, 0.0606, 0.4714], ["Ga", 0.2074, 0.2973, 0.4733], ["Ga", 0.0085, 0.546, 0.4589], ["Ga", 0.2411, 0.7261, 0.4591], ["Ga", 0.5059, 0.0456, 0.4505], ["Ga", 0.6655, 0.2521, 0.4749], ["Ga", 0.5409, 0.5639, 0.4558], ["Ga", 0.6867, 0.7036, 0.4513], ["Sb", 0.1089, 0.3935, 0.414], ["Sb", 0.3637, 0.1646, 0.4119], ["Sb", 0.1339, 0.8917, 0.4217], ["Sb", 0.3742, 0.6243, 0.4106], ["Sb", 0.6161, 0.3857, 0.4159], ["Sb", 0.8687, 0.1396, 0.4292], ["Sb", 0.6175, 0.8842, 0.415], ["Sb", 0.8656, 0.6425, 0.4128], ["Ga", 0.9907, 0.2462, 0.3737], ["Ga", 0.2581, 0.0095, 0.372], ["Ga", 0.0081, 0.7647, 0.3723], ["Ga", 0.2485, 0.4968, 0.3683], ["Ga", 0.5048, 0.2557, 0.367], ["Ga", 0.7607, 0.007, 0.3745], ["Ga", 0.4992, 0.756, 0.3682], ["Ga", 0.7563, 0.501, 0.3699], ["Sb", 0.125, 0.125, 0.3235], ["Sb", 0.375, 0.375, 0.3235], ["Sb", 0.125, 0.625, 0.3235], ["Sb", 0.375, 0.875, 0.3235], ["Sb", 0.625, 0.125, 0.3235], ["Sb", 0.875, 0.375, 0.3235], ["Sb", 0.625, 0.625, 0.3235], ["Sb", 0.875, 0.875, 0.3235], ["Ga", 0.0, 0.0, 0.2773], ["Ga", 0.25, 0.25, 0.2773], ["Ga", 0.0, 0.5, 0.2773], ["Ga", 0.25, 0.75, 0.2773], ["Ga", 0.5, 0.0, 0.2773], ["Ga", 0.75, 0.25, 0.2773], ["Ga", 0.5, 0.5, 0.2773], ["Ga", 0.75, 0.75, 0.2773], ["Sb", 0.125, 0.375, 0.2311], ["Sb", 0.375, 0.125, 0.2311], ["Sb", 0.125, 0.875, 0.2311], ["Sb", 0.375, 0.625, 0.2311], ["Sb", 0.625, 0.375, 0.2311], ["Sb", 0.875, 0.125, 0.2311], ["Sb", 0.625, 0.875, 0.2311], ["Sb", 0.875, 0.625, 0.2311], ["Ga", 0.0, 0.25, 0.1849], ["Ga", 0.25, 0.0, 0.1849], ["Ga", 0.0, 0.75, 0.1849], ["Ga", 0.25, 0.5, 0.1849], ["Ga", 0.5, 0.25, 0.1849], ["Ga", 0.75, 0.0, 0.1849], ["Ga", 0.5, 0.75, 0.1849], ["Ga", 0.75, 0.5, 0.1849], ["Sb", 0.125, 0.125, 0.1387], ["Sb", 0.375, 0.375, 0.1387], ["Sb", 0.125, 0.625, 0.1387], ["Sb", 0.375, 0.875, 0.1387], ["Sb", 0.625, 0.125, 0.1387], ["Sb", 0.875, 0.375, 0.1387], ["Sb", 0.625, 0.625, 0.1387], ["Sb", 0.875, 0.875, 0.1387], ["Ga", 0.005, 0.9932, 0.0941], ["Ga", 0.2501, 0.2546, 0.0895], ["Ga", 0.0016, 0.4968, 0.0889], ["Ga", 0.2467, 0.7489, 0.0922], ["Ga", 0.4981, 0.0045, 0.0897], ["Ga", 0.7424, 0.2536, 0.0905], ["Ga", 0.5066, 0.492, 0.0907], ["Ga", 0.7445, 0.7517, 0.0906], ["Sb", 0.1303, 0.3784, 0.0392], ["Sb", 0.3853, 0.1396, 0.0404], ["Sb", 0.1173, 0.8642, 0.0437], ["Sb", 0.375, 0.6228, 0.0491], ["Sb", 0.635, 0.385, 0.0386], ["Sb", 0.8747, 0.1155, 0.0522], ["Sb", 0.6201, 0.8764, 0.0421], ["Sb", 0.8563, 0.6157, 0.0425], ["Ga", 0.0185, 0.21, 0.006], ["Ga", 0.2161, 0.0344, 0.0119], ["Ga", 0.9644, 0.7545, 0.9977], ["Ga", 0.2892, 0.4896, 0.9932], ["Ga", 0.4907, 0.2996, 0.9841], ["Ga", 0.7783, 0.9773, 0.0013], ["Ga", 0.4908, 0.7446, 0.999], ["Ga", 0.7185, 0.5668, 0.9777], ["O", 0.1016, 0.6687, 0.4724], ["N", 0.2687, 0.3902, 0.5101], ["O", 0.3472, 0.2241, 0.8918], ["N", 0.4187, 0.9965, 0.8975], ["Al", 0.1248, 0.9402, 0.5613], ["Al", 0.0228, 0.2718, 0.7013], ["Al", 0.1733, 0.4477, 0.6803], ["Al", 0.68, 0.9562, 0.6952], ["Al", 0.1049, 0.0729, 0.9321], ["Al", 0.7982, 0.129, 0.6253], ["Al", 0.3131, 0.7171, 0.8294], ["O", 0.5962, 0.0718, 0.8842], ["N", 0.6995, 0.153, 0.5804], ["N", 0.8478, 0.1287, 0.878], ["Al", 0.4162, 0.6545, 0.5347], ["Al", 0.2153, 0.8495, 0.7361], ["O", 0.238, 0.3933, 0.8725], ["N", 0.9467, 0.4058, 0.7243], ["Al", 0.5993, 0.4541, 0.5471], ["N", 0.2687, 0.3951, 0.5916], ["Al", 0.3484, 0.6889, 0.9236], ["O", 0.3784, 0.8957, 0.6265], ["Al", 0.3624, 0.3679, 0.9036], ["O", 0.9242, 0.0169, 0.7578], ["O", 0.6812, 0.3478, 0.5203], ["N", 0.4689, 0.0399, 0.7894], ["O", 0.9389, 0.7805, 0.5236], ["O", 0.0617, 0.5842, 0.7631], ["O", 0.5244, 0.876, 0.8492], ["O", 0.0493, 0.1236, 0.6903], ["O", 0.1574, 0.0499, 0.7639], ["O", 0.7286, 0.7934, 0.5748], ["N", 0.8464, 0.3432, 0.8126], ["Al", 0.0725, 0.4253, 0.7607], ["O", 0.2364, 0.5963, 0.817], ["N", 0.1101, 0.9644, 0.6168], ["N", 0.884, 0.6641, 0.7081], ["Al", 0.9662, 0.9342, 0.6313], ["O", 0.8739, 0.8159, 0.6301], ["Al", 0.7211, 0.7917, 0.6276], ["Al", 0.9253, 0.9915, 0.8695], ["N", 0.7842, 0.6518, 0.9342], ["Al", 0.5649, 0.1177, 0.5988], ["Al", 0.2648, 0.1294, 0.587], ["Al", 0.2067, 0.6937, 0.5792], ["Al", 0.2168, 0.2435, 0.8686], ["Al", 0.5149, 0.5414, 0.752], ["Al", 0.508, 0.5435, 0.8555], ["N", 0.5389, 0.0046, 0.5648], ["N", 0.5249, 0.804, 0.7692], ["O", 0.5709, 0.6184, 0.9804], ["O", 0.093, 0.5876, 0.8849], ["Al", 0.3567, 0.3335, 0.5514], ["Al", 0.7662, 0.357, 0.6519], ["O", 0.9407, 0.2356, 0.9546], ["Al", 0.1322, 0.3292, 0.6078], ["O", 0.2971, 0.7688, 0.8813], ["O", 0.3537, 0.8653, 0.7114], ["O", 0.8866, 0.2383, 0.5518], ["O", 0.6986, 0.0714, 0.662], ["Al", 0.0509, 0.9954, 0.7214], ["O", 0.9228, 0.7535, 0.8011], ["O", 0.2137, 0.7049, 0.7228], ["O", 0.4512, 0.5937, 0.9068], ["Al", 0.8899, 0.797, 0.6831], ["N", 0.5957, 0.1234, 0.4948], ["O", 0.3948, 0.0182, 0.4916], ["O", 0.1147, 0.2078, 0.9033], ["O", 0.5116, 0.5529, 0.5138], ["O", 0.6587, 0.5752, 0.5672], ["Al", 0.759, 0.5381, 0.608], ["O", 0.6425, 0.5005, 0.8709], ["O", 0.4715, 0.4065, 0.8725], ["O", 0.7775, 0.9633, 0.5212], ["O", 0.3275, 0.7163, 0.5028], ["O", 0.8529, 0.8511, 0.9773], ["O", 0.275, 0.1169, 0.6424], ["O", 0.544, 0.2706, 0.7865], ["Al", 0.6034, 0.3632, 0.8978], ["Al", 0.7926, 0.0243, 0.7817], ["O", 0.7621, 0.0675, 0.9592], ["Al", 0.8712, 0.1182, 0.9334], ["Al", 0.2762, 0.0878, 0.5098], ["O", 0.9742, 0.02, 0.9214], ["O", 0.7226, 0.136, 0.8055], ["O", 0.2515, 0.5981, 0.9487], ["Ti", 0.3793, 0.1966, 0.6794], ["Ti", 0.9817, 0.1329, 0.567], ["Al", 0.5587, 0.9328, 0.8975], ["Al", 0.7829, 0.8077, 0.9326], ["Al", 0.7261, 0.6778, 0.7102], ["O", 0.9427, 0.3581, 0.884], ["O", 0.5842, 0.8547, 0.6307], ["Al", 0.4525, 0.1691, 0.7654], ["N", 0.4969, 0.2041, 0.6331], ["O", 0.7226, 0.7145, 0.7598], ["O", 0.348, 0.3345, 0.6765], ["N", 0.693, 0.7082, 0.8391], ["N", 0.1201, 0.1834, 0.5922], ["O", 0.4707, 0.4153, 0.7354], ["Al", 0.5807, 0.3227, 0.7284], ["O", 0.5393, 0.9465, 0.7007], ["Ti", 0.1828, 0.6551, 0.6696], ["Al", 0.846, 0.271, 0.8616], ["N", 0.3622, 0.1821, 0.547], ["Ti", 0.9776, 0.9054, 0.7952], ["Al", 0.9326, 0.5262, 0.6878], ["O", 0.0905, 0.4276, 0.9453], ["Al", 0.3337, 0.3686, 0.73], ["Al", 0.551, 0.6066, 0.6638], ["O", 0.1928, 0.9693, 0.9224], ["N", 0.6359, 0.3308, 0.6755], ["Al", 0.1699, 0.0289, 0.8177], ["Al", 0.4606, 0.8573, 0.6699], ["N", 0.5151, 0.1802, 0.715], ["N", 0.1717, 0.1493, 0.4799], ["Al", 0.3498, 0.5048, 0.6162], ["Al", 0.5585, 0.7624, 0.8205], ["Ti", 0.7382, 0.6081, 0.8815], ["Al", 0.1842, 0.4612, 0.5488], ["O", 0.8791, 0.5687, 0.5851], ["O", 0.6108, 0.5798, 0.7123], ["Al", 0.1921, 0.1901, 0.767], ["Al", 0.8183, 0.7964, 0.837], ["N", 0.8752, 0.5724, 0.8635], ["Al", 0.8388, 0.4042, 0.7622], ["O", 0.6571, 0.8627, 0.9227], ["Al", 0.028, 0.3161, 0.924], ["O", 0.0654, 0.5533, 0.6718], ["N", 0.1079, 0.3263, 0.6615], ["O", 0.5872, 0.5391, 0.7974], ["Al", 0.6414, 0.7058, 0.5482], ["Al", 0.9815, 0.5174, 0.5568], ["O", 0.472, 0.7164, 0.6815], ["Al", 0.1162, 0.5639, 0.9372], ["O", 0.0838, 0.273, 0.7523], ["N", 0.2113, 0.4531, 0.7372], ["O", 0.0762, 0.8645, 0.7546], ["Al", 0.4924, 0.8775, 0.5896], ["Al", 0.7539, 0.2884, 0.5631], ["O", 0.4509, 0.6669, 0.8342], ["O", 0.6851, 0.6503, 0.6432], ["Al", 0.2166, 0.594, 0.7595], ["Al", 0.5559, 0.3612, 0.6246], ["O", 0.7114, 0.7423, 0.5041], ["Al", 0.2903, 0.9188, 0.8926], ["N", 0.7, 0.3899, 0.6002], ["Al", 0.506, 0.5213, 0.9489], ["O", 0.0589, 0.399, 0.5695], ["Al", 0.9336, 0.6507, 0.7631], ["O", 0.0326, 0.0211, 0.5298], ["Al", 0.6796, 0.0483, 0.5377], ["Al", 0.4666, 0.1378, 0.9039], ["O", 0.4902, 0.3794, 0.5696], ["O", 0.8237, 0.4862, 0.6568], ["O", 0.7386, 0.8241, 0.6858], ["Al", 0.5435, 0.9499, 0.7561], ["N", 0.1966, 0.753, 0.629], ["O", 0.4081, 0.7814, 0.9557], ["N", 0.1217, 0.1179, 0.9837], ["O", 0.6257, 0.4425, 0.9433], ["N", 0.3934, 0.4144, 0.9585], ["O", 0.5063, 0.7576, 0.5568], ["O", 0.6916, 0.9835, 0.7472], ["O", 0.199, 0.1762, 0.8228], ["O", 0.9577, 0.9212, 0.686], ["O", 0.705, 0.3605, 0.7532], ["O", 0.3388, 0.6148, 0.5774], ["O", 0.4933, 0.4989, 0.6347], ["Al", 0.6045, 0.1842, 0.6732], ["N", 0.9087, 0.0514, 0.6059], ["Al", 0.7135, 0.613, 0.7949], ["O", 0.1735, 0.9335, 0.6932], ["O", 0.9507, 0.5057, 0.5054], ["Ti", 0.6839, 0.2846, 0.8061], ["Al", 0.7074, 0.1241, 0.8607], ["Al", 0.1213, 0.1109, 0.643], ["O", 0.2478, 0.0114, 0.5542], ["O", 0.0636, 0.4372, 0.818], ["N", 0.0471, 0.971, 0.8375], ["Al", 0.93, 0.4478, 0.84], ["N", 0.6875, 0.279, 0.8644], ["O", 0.8379, 0.5441, 0.7806], ["O", 0.2945, 0.7934, 0.784], ["Ti", 0.4093, 0.7504, 0.742], ["N", 0.827, 0.9402, 0.8252], ["Al", 0.06, 0.7125, 0.5221], ["Al", 0.8111, 0.8295, 0.5305], ["O", 0.1525, 0.8059, 0.5469], ["O", 0.5295, 0.2497, 0.9301], ["Al", 0.2237, 0.8929, 0.644], ["Al", 0.4719, 0.093, 0.5273], ["Al", 0.4271, 0.9819, 0.8361], ["O", 0.2821, 0.9611, 0.8395], ["N", 0.1147, 0.5978, 0.5537], ["O", 0.021, 0.6675, 0.9531], ["N", 0.3221, 0.2235, 0.7449], ["Ti", 0.9443, 0.6688, 0.9011], ["N", 0.2742, 0.5452, 0.6596], ["O", 0.386, 0.6037, 0.7546], ["Al", 0.1613, 0.5058, 0.8485], ["O", 0.8483, 0.2427, 0.6511], ["N", 0.8846, 0.8047, 0.8888]]}, "structure_after_r2scan": {"lattice_angstrom": [[12.272, 0.0, 0.0], [0.0, 12.272, 0.0], [0.0, 0.0, 33.189]], "sites_fractional": [["Ga", 0.0518, 0.0524, 0.4751], ["Ga", 0.2105, 0.2902, 0.477], ["Ga", 0.0125, 0.5387, 0.4614], ["Ga", 0.2442, 0.7182, 0.4626], ["Ga", 0.511, 0.0361, 0.4541], ["Ga", 0.668, 0.2416, 0.4783], ["Ga", 0.5424, 0.5552, 0.4592], ["Ga", 0.6881, 0.6953, 0.4546], ["Sb", 0.1146, 0.3869, 0.4157], ["Sb", 0.3706, 0.1528, 0.4128], ["Sb", 0.1353, 0.8859, 0.424], ["Sb", 0.3766, 0.6191, 0.4128], ["Sb", 0.6182, 0.378, 0.4189], ["Sb", 0.8714, 0.1346, 0.4311], ["Sb", 0.6222, 0.8784, 0.4167], ["Sb", 0.8688, 0.6374, 0.4145], ["Ga", 0.9903, 0.2455, 0.375], ["Ga", 0.2546, 0.0048, 0.373], ["Ga", 0.0073, 0.7627, 0.3733], ["Ga", 0.2487, 0.4967, 0.3693], ["Ga", 0.5041, 0.2566, 0.368], ["Ga", 0.7607, 0.0062, 0.3755], ["Ga", 0.4985, 0.7544, 0.37], ["Ga", 0.7551, 0.4986, 0.3714], ["Sb", 0.125, 0.125, 0.3235], ["Sb", 0.375, 0.375, 0.3235], ["Sb", 0.125, 0.625, 0.3235], ["Sb", 0.375, 0.875, 0.3235], ["Sb", 0.625, 0.125, 0.3235], ["Sb", 0.875, 0.375, 0.3235], ["Sb", 0.625, 0.625, 0.3235], ["Sb", 0.875, 0.875, 0.3235], ["Ga", 0.0, 0.0, 0.2773], ["Ga", 0.25, 0.25, 0.2773], ["Ga", 0.0, 0.5, 0.2773], ["Ga", 0.25, 0.75, 0.2773], ["Ga", 0.5, 0.0, 0.2773], ["Ga", 0.75, 0.25, 0.2773], ["Ga", 0.5, 0.5, 0.2773], ["Ga", 0.75, 0.75, 0.2773], ["Sb", 0.125, 0.375, 0.2311], ["Sb", 0.375, 0.125, 0.2311], ["Sb", 0.125, 0.875, 0.2311], ["Sb", 0.375, 0.625, 0.2311], ["Sb", 0.625, 0.375, 0.2311], ["Sb", 0.875, 0.125, 0.2311], ["Sb", 0.625, 0.875, 0.2311], ["Sb", 0.875, 0.625, 0.2311], ["Ga", 0.0, 0.25, 0.1849], ["Ga", 0.25, 0.0, 0.1849], ["Ga", 0.0, 0.75, 0.1849], ["Ga", 0.25, 0.5, 0.1849], ["Ga", 0.5, 0.25, 0.1849], ["Ga", 0.75, 0.0, 0.1849], ["Ga", 0.5, 0.75, 0.1849], ["Ga", 0.75, 0.5, 0.1849], ["Sb", 0.125, 0.125, 0.1387], ["Sb", 0.375, 0.375, 0.1387], ["Sb", 0.125, 0.625, 0.1387], ["Sb", 0.375, 0.875, 0.1387], ["Sb", 0.625, 0.125, 0.1387], ["Sb", 0.875, 0.375, 0.1387], ["Sb", 0.625, 0.625, 0.1387], ["Sb", 0.875, 0.875, 0.1387], ["Ga", 0.0104, 0.988, 0.0943], ["Ga", 0.2546, 0.2501, 0.0897], ["Ga", 0.0048, 0.4944, 0.0902], ["Ga", 0.2507, 0.7438, 0.0928], ["Ga", 0.5028, 0.0007, 0.0899], ["Ga", 0.7484, 0.2483, 0.0915], ["Ga", 0.5106, 0.4889, 0.0917], ["Ga", 0.7489, 0.7473, 0.0916], ["Sb", 0.1326, 0.3731, 0.0406], ["Sb", 0.3908, 0.1337, 0.0397], ["Sb", 0.1239, 0.8578, 0.0437], ["Sb", 0.3781, 0.6152, 0.05], ["Sb", 0.6383, 0.3766, 0.0397], ["Sb", 0.8781, 0.1088, 0.0529], ["Sb", 0.6239, 0.8689, 0.043], ["Sb", 0.8619, 0.6094, 0.0453], ["Ga", 0.025, 0.2031, 0.0084], ["Ga", 0.2249, 0.0244, 0.0114], ["Ga", 0.9731, 0.7433, 0.0007], ["Ga", 0.2947, 0.4774, 0.9956], ["Ga", 0.4948, 0.2869, 0.9867], ["Ga", 0.7847, 0.9647, 0.0033], ["Ga", 0.4983, 0.7334, 0.0008], ["Ga", 0.7202, 0.545, 0.9823], ["O", 0.1058, 0.6597, 0.4756], ["N", 0.2749, 0.381, 0.5134], ["O", 0.3554, 0.2096, 0.8945], ["N", 0.4263, 0.9822, 0.9027], ["Al", 0.1297, 0.9286, 0.5648], ["Al", 0.0291, 0.2581, 0.7051], ["Al", 0.1818, 0.4311, 0.6837], ["Al", 0.6859, 0.9425, 0.6992], ["Al", 0.1121, 0.0601, 0.9352], ["Al", 0.8016, 0.1148, 0.6286], ["Al", 0.3192, 0.7027, 0.8326], ["O", 0.6045, 0.0575, 0.8888], ["N", 0.702, 0.1387, 0.5842], ["N", 0.8556, 0.1198, 0.881], ["Al", 0.4194, 0.6428, 0.538], ["Al", 0.222, 0.8323, 0.7395], ["O", 0.2457, 0.3788, 0.8753], ["N", 0.952, 0.3909, 0.7277], ["Al", 0.6038, 0.4409, 0.5514], ["N", 0.2724, 0.3822, 0.5951], ["Al", 0.3556, 0.676, 0.9262], ["O", 0.3828, 0.8822, 0.6308], ["Al", 0.37, 0.3537, 0.9066], ["O", 0.9301, 0.0001, 0.7618], ["O", 0.6841, 0.3352, 0.524], ["N", 0.4754, 0.0263, 0.794], ["O", 0.9417, 0.7658, 0.5276], ["O", 0.0668, 0.5698, 0.7668], ["O", 0.5331, 0.8629, 0.8537], ["O", 0.0547, 0.1091, 0.6941], ["O", 0.1619, 0.0353, 0.7672], ["O", 0.7322, 0.7768, 0.5789], ["N", 0.8519, 0.3297, 0.8161], ["Al", 0.0781, 0.4111, 0.764], ["O", 0.2433, 0.5815, 0.8204], ["N", 0.1156, 0.9522, 0.6205], ["N", 0.8899, 0.6488, 0.7111], ["Al", 0.9721, 0.9202, 0.6349], ["O", 0.8801, 0.8023, 0.6335], ["Al", 0.726, 0.7789, 0.6317], ["Al", 0.9349, 0.9916, 0.8704], ["N", 0.7877, 0.6314, 0.9401], ["Al", 0.5673, 0.1031, 0.6025], ["Al", 0.2682, 0.1171, 0.59], ["Al", 0.21, 0.6811, 0.5825], ["Al", 0.2253, 0.2292, 0.8712], ["Al", 0.5193, 0.5253, 0.7559], ["Al", 0.5168, 0.5294, 0.8574], ["N", 0.5409, 0.9916, 0.5679], ["N", 0.5302, 0.7924, 0.7738], ["O", 0.5744, 0.604, 0.9838], ["O", 0.1005, 0.5719, 0.8882], ["Al", 0.361, 0.3221, 0.5548], ["Al", 0.769, 0.3428, 0.6554], ["O", 0.9475, 0.2244, 0.957], ["Al", 0.1359, 0.3159, 0.6107], ["O", 0.302, 0.7556, 0.8845], ["O", 0.3602, 0.8497, 0.7155], ["O", 0.8896, 0.2258, 0.5563], ["O", 0.7036, 0.0576, 0.6661], ["Al", 0.0588, 0.9801, 0.7245], ["O", 0.9255, 0.7402, 0.8038], ["O", 0.2176, 0.6888, 0.7261], ["O", 0.4569, 0.5803, 0.9098], ["Al", 0.8948, 0.7827, 0.6866], ["N", 0.5989, 0.1122, 0.4984], ["O", 0.3974, 0.0104, 0.4939], ["O", 0.1235, 0.1928, 0.9061], ["O", 0.5178, 0.5434, 0.5176], ["O", 0.661, 0.5618, 0.5726], ["Al", 0.7644, 0.5221, 0.6112], ["O", 0.6498, 0.4896, 0.8752], ["O", 0.4791, 0.393, 0.8756], ["O", 0.7798, 0.9484, 0.5257], ["O", 0.3327, 0.7058, 0.5057], ["O", 0.8595, 0.8368, 0.9807], ["O", 0.28, 0.1054, 0.6453], ["O", 0.5498, 0.2551, 0.7913], ["Al", 0.6099, 0.3502, 0.9008], ["Al", 0.7991, 0.009, 0.786], ["O", 0.77, 0.0547, 0.9612], ["Al", 0.8794, 0.1067, 0.9362], ["Al", 0.279, 0.0785, 0.5128], ["O", 0.9817, 0.0074, 0.923], ["O", 0.7308, 0.1218, 0.8096], ["O", 0.2588, 0.5864, 0.952], ["Ti", 0.3843, 0.183, 0.6825], ["Ti", 0.9851, 0.12, 0.5706], ["Al", 0.5654, 0.9182, 0.9024], ["Al", 0.7863, 0.7872, 0.9376], ["Al", 0.7307, 0.6574, 0.7113], ["O", 0.9515, 0.344, 0.8867], ["O", 0.5885, 0.8415, 0.6343], ["Al", 0.4577, 0.1548, 0.7694], ["N", 0.5018, 0.1899, 0.6373], ["O", 0.7235, 0.6955, 0.7608], ["O", 0.3509, 0.3203, 0.681], ["N", 0.6996, 0.6945, 0.8414], ["N", 0.1234, 0.1699, 0.5953], ["O", 0.4744, 0.3985, 0.741], ["Al", 0.5854, 0.3085, 0.732], ["O", 0.5451, 0.9325, 0.7049], ["Ti", 0.1864, 0.6396, 0.6728], ["Al", 0.8508, 0.2609, 0.8651], ["N", 0.3652, 0.1709, 0.5503], ["Ti", 0.9855, 0.8896, 0.7982], ["Al", 0.938, 0.5108, 0.6909], ["O", 0.0996, 0.4127, 0.9482], ["Al", 0.3385, 0.3527, 0.7346], ["Al", 0.5542, 0.5908, 0.6681], ["O", 0.2026, 0.9552, 0.9295], ["N", 0.6389, 0.318, 0.6792], ["Al", 0.1795, 0.0137, 0.8206], ["Al", 0.4672, 0.8435, 0.6736], ["N", 0.5203, 0.1669, 0.7191], ["N", 0.1737, 0.1425, 0.4835], ["Al", 0.3536, 0.4922, 0.6192], ["Al", 0.5647, 0.7495, 0.8247], ["Ti", 0.7458, 0.597, 0.8857], ["Al", 0.1893, 0.4498, 0.5523], ["O", 0.8826, 0.5501, 0.5872], ["O", 0.6135, 0.5586, 0.7158], ["Al", 0.1966, 0.1754, 0.7703], ["Al", 0.8239, 0.7834, 0.8408], ["N", 0.881, 0.5531, 0.8685], ["Al", 0.8439, 0.3902, 0.7657], ["O", 0.6612, 0.846, 0.9286], ["Al", 0.0371, 0.302, 0.9262], ["O", 0.0711, 0.5353, 0.6751], ["N", 0.1149, 0.3094, 0.6648], ["O", 0.5913, 0.5231, 0.8018], ["Al", 0.6438, 0.6907, 0.5519], ["Al", 0.9863, 0.5028, 0.5587], ["O", 0.4803, 0.7031, 0.686], ["Al", 0.1247, 0.5492, 0.9402], ["O", 0.0886, 0.2586, 0.7561], ["N", 0.217, 0.4382, 0.7409], ["O", 0.0836, 0.8485, 0.7586], ["Al", 0.4963, 0.8642, 0.5933], ["Al", 0.7564, 0.2742, 0.5668], ["O", 0.4573, 0.6538, 0.838], ["O", 0.6914, 0.6376, 0.6498], ["Al", 0.2222, 0.5793, 0.7628], ["Al", 0.5594, 0.3473, 0.6285], ["O", 0.7143, 0.7278, 0.5079], ["Al", 0.2977, 0.9052, 0.8977], ["N", 0.703, 0.3759, 0.6038], ["Al", 0.5108, 0.508, 0.9516], ["O", 0.0641, 0.3857, 0.5723], ["Al", 0.9386, 0.6357, 0.7661], ["O", 0.0369, 0.0095, 0.5332], ["Al", 0.6821, 0.0351, 0.5411], ["Al", 0.4737, 0.1229, 0.9076], ["O", 0.4942, 0.3665, 0.5733], ["O", 0.8283, 0.4717, 0.6599], ["O", 0.7454, 0.8124, 0.6889], ["Al", 0.5499, 0.9374, 0.7602], ["N", 0.2008, 0.7384, 0.6327], ["O", 0.4148, 0.7703, 0.9577], ["N", 0.1262, 0.1097, 0.9863], ["O", 0.6294, 0.4273, 0.9466], ["N", 0.399, 0.4006, 0.9616], ["O", 0.5095, 0.7444, 0.5607], ["O", 0.6982, 0.9688, 0.7514], ["O", 0.2061, 0.1608, 0.8259], ["O", 0.9661, 0.905, 0.6897], ["O", 0.7104, 0.3439, 0.7569], ["O", 0.3419, 0.6018, 0.5806], ["O", 0.4965, 0.4849, 0.6386], ["Al", 0.6095, 0.1706, 0.6771], ["N", 0.914, 0.0384, 0.6099], ["Al", 0.7176, 0.5989, 0.7975], ["O", 0.1805, 0.9178, 0.6972], ["O", 0.9566, 0.4915, 0.5072], ["Ti", 0.6892, 0.2705, 0.8094], ["Al", 0.7142, 0.1108, 0.8646], ["Al", 0.1255, 0.1006, 0.6465], ["O", 0.2516, 0.0001, 0.5568], ["O", 0.071, 0.4221, 0.8212], ["N", 0.0556, 0.9568, 0.8404], ["Al", 0.9375, 0.4336, 0.8428], ["N", 0.6942, 0.2655, 0.868], ["O", 0.8431, 0.5299, 0.7847], ["O", 0.2988, 0.7791, 0.7875], ["Ti", 0.4178, 0.7369, 0.746], ["N", 0.836, 0.9285, 0.8307], ["Al", 0.0643, 0.7007, 0.5257], ["Al", 0.8136, 0.8143, 0.5345], ["O", 0.1565, 0.7941, 0.5506], ["O", 0.5352, 0.2355, 0.9336], ["Al", 0.2279, 0.8787, 0.6475], ["Al", 0.4743, 0.0809, 0.5306], ["Al", 0.435, 0.9678, 0.8406], ["O", 0.2899, 0.9485, 0.8446], ["N", 0.1182, 0.5854, 0.557], ["O", 0.0285, 0.6504, 0.9574], ["N", 0.3274, 0.2088, 0.7492], ["Ti", 0.9507, 0.6486, 0.9058], ["N", 0.2804, 0.5316, 0.6634], ["O", 0.392, 0.5906, 0.7589], ["Al", 0.1684, 0.4909, 0.8515], ["O", 0.85, 0.2284, 0.6546], ["N", 0.8817, 0.7752, 0.893]]}, "definitions": "The barrier for holes is the channel's valence edge less the insulator's, and that for electrons is the insulator's conduction edge less the channel's. By our own rule, the glass's valence edge passes over one filled level for every 20 anions, which in oxides usually puts it 0.2 to 0.7 eV under the highest, and with nitrogen can put it further. Its conduction edge passes over up to as many empty levels that are spread over fewer than ten atoms.", "run_times": ["r²SCAN and HSE06 on the channel's crystal in our DFT code (8 atoms): 64 s on 16 vCPUs (AMD EPYC).", "melt, quench and vibrations of the glass with PET-MAD, 6 runs (122 atoms): 1,543 to 2,869 s each on 4 vCPUs (AMD EPYC, Intel Xeon).", "r²SCAN relaxation of the glass in our DFT code, 6 runs (122 atoms): 136 to 544 s each on 16 vCPUs (AMD EPYC).", "levels of the glass in our DFT code, once with HSE06 and twice with dielectric-dependent PBE0, 6 runs (122 atoms): 207 to 402 s each on 16 vCPUs (AMD EPYC, Intel Xeon).", "melt and quench of the insulator on the channel with PET-MAD, 10 runs (291 atoms): 600 to 1,730 s each on 16 vCPUs (AMD EPYC, Intel Xeon).", "r²SCAN relaxation of the stack in our DFT code, 10 runs (291 atoms): 300 to 833 s each on 16 vCPUs (AMD EPYC, Intel Xeon)."]}